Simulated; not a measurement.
{"formula": "C10H6Cl4O2P2", "space_group": "P2_1", "property": "relaxed structure and formation energy", "method": {"name": "r²SCAN+rVV10", "program": "dft", "known_error": "On molecular and organic crystals with hydrogen in our tests, none with a Hubbard U, it put 14 formation energies 0.1 eV per atom below their measured enthalpies, and made volumes 5% too small, on average. Its competing phases and elements may have used any of our builds. Put on one zero, their energies agreed within 0.13 meV per atom in nine of ten, but about one magnetic run in fifty ended in another state."}, "notes": ["The hull is built from a list of measured and predicted phases of these elements, in the same method. Most of those were relaxed by a learned potential and then loosely by DFT, which in a few left the potential's cell as it was.", "The formation energy leaves out zero-point energy, which matters with so much hydrogen.", "The cohesive energy is relative to free atoms, and not to free molecules.", "An organic compound can lie far above the hull and still keep, since its bonds change only over high barriers.", "The groups are judged by their atoms' distances, and leave out bonds to metals.", "A label such as C1 counts that element's sites, in the structure's order.", "The formation energy is relative to graphite, H₂ molecules, black P (measured enthalpies usually start from red P or else from white P, which lies higher), O₂ molecules and Cl₂ molecules.", "Our list of phases has no other structure of this formula, so none was compared.", "In a crystal of molecules, the gap in r²SCAN+rVV10 was typically 35 to 45% narrower than by G₀W₀ in our tests."], "structure": {"cell": {"a": 8.186, "b": 10.523, "c": 8.583, "beta": 117.07}, "sites": [["C", "2a", 0.0309, 0, 0.4867], ["C", "2a", 0.0595, 0.9866, 0.6596], ["C", "2a", 0.1164, 0.0947, 0.4382], ["C", "2a", 0.16, 0.0775, 0.7793], ["C", "2a", 0.2456, 0.1778, 0.567], ["C", "2a", 0.2509, 0.1749, 0.7363], ["C", "2a", 0.348, 0.2686, 0.8624], ["C", "2a", 0.3707, 0.2634, 0.5473], ["C", "2a", 0.4457, 0.361, 0.8289], ["C", "2a", 0.4633, 0.3538, 0.6745], ["H", "2a", -0.0077, 0.9112, 0.6949], ["H", "2a", 0.0678, 0.4383, 0.6132], ["H", "2a", 0.1712, 0.0779, 0.9101], ["H", "2a", 0.3437, 0.2638, 0.9867], ["H", "2a", 0.4427, 0.9189, 0.3411], ["H", "2a", 0.519, 0.434, 0.924], ["P", "2a", 0.0146, 0.1304, 0.2092], ["P", "2a", 0.4648, 0.2386, 0.3974], ["O", "2a", 0.0737, 0.2467, 0.1551], ["O", "2a", 0.4063, 0.1287, 0.2795], ["Cl", "2a", 0.0183, 0.9681, 0.0862], ["Cl", "2a", 0.2577, 0.6443, 0.86], ["Cl", "2a", 0.2611, 0.7253, 0.4404], ["Cl", "2a", 0.4514, 0.4088, 0.281]], "relaxed_in": "r²SCAN+rVV10", "before_relaxation": {"source": "a measured one from the Crystallography Open Database", "space_group": "P2_1", "cell": {"a": 8.451, "b": 10.685, "c": 8.746, "beta": 118.14}, "sites": [["C", "2a", 0.0343, 0, 0.4808], ["C", "2a", 0.0632, 0.9867, 0.6479], ["C", "2a", 0.1173, 0.0924, 0.4347], ["C", "2a", 0.1599, 0.0742, 0.7694], ["C", "2a", 0.2445, 0.1735, 0.5639], ["C", "2a", 0.2501, 0.1702, 0.7315], ["C", "2a", 0.347, 0.2601, 0.8581], ["C", "2a", 0.3681, 0.2575, 0.5484], ["C", "2a", 0.4398, 0.3523, 0.8262], ["C", "2a", 0.4589, 0.3463, 0.6755], ["H", "2a", 0.0167, 0.9179, 0.6782], ["H", "2a", 0.0435, 0.445, 0.6038], ["H", "2a", 0.1665, 0.0705, 0.8785], ["H", "2a", 0.3482, 0.2571, 0.9649], ["H", "2a", 0.4661, 0.903, 0.3394], ["H", "2a", 0.4899, 0.4183, 0.9037], ["P", "2a", 0.0165, 0.1305, 0.2082], ["P", "2a", 0.4595, 0.2319, 0.4029], ["O", "2a", 0.0726, 0.2464, 0.1598], ["O", "2a", 0.3985, 0.1232, 0.2887], ["Cl", "2a", 0.021, 0.9746, 0.0836], ["Cl", "2a", 0.2481, 0.6411, 0.8624], ["Cl", "2a", 0.2742, 0.7181, 0.4356], ["Cl", "2a", 0.447, 0.3952, 0.2865]]}}, "values": {"formation_energy_eV_per_atom": -0.391, "energy_above_hull_meV_per_atom": 146, "cohesive_energy_eV_per_atom": 4.94, "band_gap_eV": 2.94, "gap_is_direct": false, "least_direct_gap_eV": 2.96, "density_g_per_cm3": 1.83, "volume_Å3_per_atom": 13.71, "magnetic_order": "none", "covalent_groups_of_non_metals_per_formula_unit": {"C10H6Cl4O2P2": 1}, "dimensions_of_bonding": 0, "is_polar": true, "nearest_neighbours_Å": {"C–H": 1.08, "C–C": 1.37, "P–O": 1.47, "P–Cl": 2.01}, "neighbours": {"C1, C2, C4, C7, C9 and C10": "1 H at 1.08 to 1.09 Å and 2 C at 1.37 to 1.41 Å (C–C–C 119 to 122°)", "C3 and C8": "2 C at 1.39 to 1.43 Å (120° apart) and 1 P at 1.79 Å", "C5 and C6": "3 C at 1.41 to 1.43 Å", "H1, H2, H3, H4, H5 and H6": "1 C at 1.08 to 1.09 Å", "P1 and P2": "1 O at 1.47 Å, 1 C at 1.79 Å (O–P–C 118 to 120°) and 2 Cl at 2.01 to 2.04 Å", "O1 and O2": "1 P at 1.47 Å", "Cl1, Cl2, Cl3 and Cl4": "1 P at 2.01 to 2.04 Å"}, "lowest_mixture_of_other_formulas": [{"formula": "C4H12PCl", "space_group": "P6_3mc", "share_of_atoms": 0.353, "formation_energy_eV_per_atom": -0.318, "structure_is_by_analogy": true}, {"formula": "C", "share_of_atoms": 0.338}, {"formula": "POCl3", "space_group": "Pnma", "share_of_atoms": 0.196, "formation_energy_eV_per_atom": -1.275}, {"formula": "HPO3", "space_group": "Pbcm", "share_of_atoms": 0.073, "formation_energy_eV_per_atom": -1.918, "structure_is_from": "our own calculations"}, {"formula": "PCl3", "space_group": "P2_12_12_1", "share_of_atoms": 0.039, "formation_energy_eV_per_atom": -0.875, "structure_is_by_analogy": true}], "energy_above_that_mixture_meV_per_atom": 146}, "measured": ["Measured at an unlisted temperature: a = 8.451 Å, b = 10.685 Å, c = 8.746 Å and β = 118.14° (Inorganic Chemistry, 2004; COD 4310804). The relaxed volume is 5.5% smaller. In the measured cell, the relaxed fractional coordinates put every atom but H within 0.14 Å of its measured place, and every H within 0.33 Å. A measured place of H is often rough, above all where it was found with X-rays, which hardly see H and put it too near the atom that it is bonded to.", "Measured: volume 14.51 Å³/atom (293 K, diffraction)."], "notes_on_the_results": {"notes": ["DFT reaches this structure both by itself and after a learned potential has taken the relaxation's first steps. No distortion of lower symmetry was looked for, except any that an order of spins or orbitals brings, so the crystal may be unstable against one.", "Its volume ends 5% smaller than in the measured structure from which it began. The calculation leaves out thermal and zero-point expansion.", "The strongest bonds, judged by their lengths, form separate C₁₀H₆P₂O₂Cl₄ groups, and the shortest contact between those is H–O at 2.26 Å. Between atoms other than H it is O–Cl at 2.98 Å.", "No moments survive from a start with parallel spins.", "The band gap is indirect, from the zone-boundary point k = (0.5, 0, −0.5) to Γ. The least direct gap lies at Γ. Here k is in the reciprocal axes of the conventional cell."]}, "run_times": {"relaxation_and_ground_state": ["The learned potential PET-MAD, first guess at the structure, which DFT may not use (48 atoms): 25 s on 4 vCPUs (AMD EPYC).", "r²SCAN+rVV10 single point, 2 runs (48 atoms, 16 k-points, spin-polarised): 14 to 22 s each on 16 vCPUs.", "r²SCAN+rVV10 relaxation, 4 runs (48 atoms): from 24 s (12 k-points, 6 steps) to 53 s (16 k-points, 11 steps) on 16 vCPUs, summing to 2.5 min.", "r²SCAN+rVV10 single point with band energies, 2 runs (48 atoms, 16 k-points): 20 s (bands at 21 k-points) and 30 s (bands at 69 k-points) on 16 vCPUs (AMD EPYC).", "Together these used 64 vCPU-minutes."]}}